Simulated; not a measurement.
{"step": "SiH2I2* → SiH2I* + I*", "covered_by": "O*, 16 in the cell, or 12.9 a nm²", "face": "tetragonal WSi₂(112)", "about": "Part of a network of reactions for the thermal atomic layer deposition of WSi2 on itself. The slab was cut from the crystal at rev-vdW-DF2's lattice (a = 3.226, c = 7.858 Å), and is 8.4 Å thick, with its lowest 57% of atoms held and Si outermost. In rev-vdW-DF2 it had the lowest surface energy of 19 endings of 9 low-index faces that aren't polar, each in its smallest cell, at chemical potentials midway between those of the film's equilibria with its two neighbouring solids. In rev-vdW-DF2's tests of this slab with Cl, CO and an adatom, a finer k-mesh than the energies' moved an energy of adsorption by up to 0.005 eV (0.3%), a wider cell (where the site was the same) by 0.04 eV (2.4%), and more held layers by 0.09 eV (5.5%), where the percentages are of those energies' mean size. Its outer atoms shift off their symmetric places, in patterns that lie within 0.02 eV a cell of one another. The film is taken to be this form of the crystal, though it may grow in another, or be amorphous.", "method": "Plane-wave PAW DFT in our DFT code. rev-vdW-DF2 made the structures and vibrations, from starts that learned potentials proposed, and r²SCAN+rVV10, optB88-vdW and RPBE are single points on those structures. optB88-vdW is close kin to rev-vdW-DF2, so their agreement shows little. RPBE has no dispersion, so it binds large fragments too weakly, to the slab and to each other. A star marks what is adsorbed. Energies are electronic, with no zero-point energy unless they say so. PET-MAD ran with D3 dispersion. The slab is W24Si60, with its lowest 48 atoms held, in a cell of 1.24 nm² by 27.5 Å, with a dipole correction. Its k-mesh is 2×2 shifted for structures and 3×3 for energies, which are extrapolated from a Gaussian smearing of 0.2 eV. Each energy had a search for lower electronic states. rev-vdW-DF2's also tested for a magnet, and the other methods have spin only where it found one. In a bond or a structure the slab's atoms are marked (s) and the layer's (l), and z is from the slab's highest atom under the layer alone. Atoms count as bonded within 1.22 times the sum of their covalent radii plus 0.1 Å, and hollows of different stacking aren't told apart. Wavenumbers are with the slab held still, so by the reduced mass the stretch of a bond to one of its atoms is too low, by up to about half where that atom is much the lighter. The layer is held still too, so the stretch of a heavy atom's bond to one of its light atoms can be several times too low. The layer's copies are spectators, and whatever the equation names is added to them. Every structure has that same count, which stay whole on the slab but are arranged anew, and its energy is taken against the layer alone, as its own search arranged it, which needn't be the lowest way. What is added can squeeze the spectators into the rest of a small cell, which can cost more than on a wide face at this coverage. Only a metal atom that is added, bare or in a complex, may bond to spectators, and not if one of its ligands is their like. Any other bond to one counts as another species, and so as another step. Whether such a layer would form, or last at a process's temperature, isn't tested here. Each reactant and product is at its lowest found, in a cell of its own with the whole layer. But SiH2I2* was sought by landing the free molecule, so a lower form may lie behind a barrier. A path may pass through such a form, and the values still count from the given one.", "the_layer_alone_in_rev-vdW-DF2": {"copies_by_their_bonds": {"O to 2 Si": 12, "O to 2 Si and 1 W": 3, "O to 1 Si and 1 W": 1}, "copies_under_a_slab_atom": 3, "it_rebuilds_the_face": "It moves atoms of the slab by up to about 1.7 Å."}, "search": "The learned potential PET-MAD began 18 scans and 40 guesses with the bonds half made, tried tops in 112 further arrangements of the spectators, and refined the lowest. DFT tried 2 of its lowest paths, and a lower one may exist. Moves between sites, of the spectators too, are taken to be faster than the step.", "known_errors": ["Against 15 barriers of small molecules on Ru, Rh, Ir and NiAl, derived from measurements (three are those of functionals that match molecular beams, one of them RPBE), the mean absolute error was 0.41 eV (46% of the mean size) in rev-vdW-DF2, 0.50 (55%) in r²SCAN+rVV10, 0.35 (39%) in optB88-vdW and 0.16 (18%) in RPBE. On average rev-vdW-DF2 put the 7 from the gas 0.56 eV (77%) too low, the 5 splittings on the surface 0.29 eV (31%) too low and the 3 recombinations 0.28 eV (22%) too high. In rev-vdW-DF2, 29 differences between them of over 0.2 eV (0.87 on average) were 58% off, and 86% had the right sign. So rev-vdW-DF2 missed our pass mark (0.2 eV and 25%, with differences under 50% off and 85% right in sign). RPBE met it. Trends between faces are barely tested. No measured case had a halogen, a precursor or a large ligand, or was on Mo or a silicide.", "That check is of clean faces. Among spectators only two values were checked, water's binding among O on Ru and CO's barrier to burning among O on Rh (with 0.44 of a layer, against the measured 0.5), and the mean absolute error was 0.18 eV (20% of the mean size) in rev-vdW-DF2, 0.33 (37%) in r²SCAN+rVV10, 0.18 (21%) in optB88-vdW and 0.27 (30%) in RPBE. These are too few for a pass.", "A lower arrangement may exist. A fragment that is no step's reactant has seldom had such a start.", "Of 161 random states and tops on covered faces, a search twice as long from another seed found one lower by over 0.1 eV for 29 (18%), by 1.12 eV at most, and only a higher one for 25. It found one for 1 of the 2 that had none.", "In 14 random cases with no spin in the narrower cells, VASP's r²SCAN+rVV10 gave the saddles' heights over their two ends within 0.008 eV of this program's on average (1.0% of their mean size), and 0.04 eV at worst."], "outcome": "On the lowest proposed path DFT couldn't converge this step's saddle, so the barrier is only an estimate, which may be too high or too low. The top is no stationary point: DFT relaxed it with its reacting coordinates held where PET-MAD's path was highest, and with springs on any other bond within the adsorbate that was about to part. ", "top_above_the_reactants_eV": {"clean": {"rev-vdW-DF2": 0.16, "r²SCAN+rVV10": 0.23, "optB88-vdW": 0.21, "RPBE": 0.33}}, "top_above_the_free_molecule_eV": {"clean": {"rev-vdW-DF2": -0.47, "r²SCAN+rVV10": -0.43, "optB88-vdW": -0.49, "RPBE": 0.51}}, "top_above_the_products_eV": {"clean": {"rev-vdW-DF2": 1.56, "r²SCAN+rVV10": 1.76, "optB88-vdW": 1.62, "RPBE": 1.77}}, "reaction_energy_eV": {"covered": {"rev-vdW-DF2": -0.07, "r²SCAN+rVV10": -0.03, "optB88-vdW": -0.23, "RPBE": 0.19, "range": "0.42 eV, 323% of their mean size (0.20 eV without RPBE)", "signs": "differ, but only by RPBE's"}, "clean": {"rev-vdW-DF2": -1.4, "r²SCAN+rVV10": -1.54, "optB88-vdW": -1.41, "RPBE": -1.44}}, "in_rev-vdW-DF2": {"apart": {"SiH2I2*": "I to 1 Si", "I*": "I to 1 Si", "SiH2I*": "Si to 1 Si; I to 1 Si"}, "at_the_top": {"bonds_to_the_slab_Å": {"I1–Si(s)": [2.58], "I5–Si(s)": [2.98]}, "own_bonds_Å": {"Si2–H3": 1.5, "Si2–H4": 1.49, "Si2–I5": 2.5}, "bader_charge_e": -0.17, "bader_charges_e": {"I1": -0.39, "Si2": 1.8, "H3": -0.59, "H4": -0.61, "I5": -0.38}, "work_function_eV": {"the_layer_alone": 5.9, "with_it": 5.4}, "moment_of_the_cell_μB": 0.84, "wavenumbers_cm-1": "106i 39 44 53 56 64 71 121 222 297 515 538 863 2070 2147", "to_the_nearest_spectators_Å": ["I1–O(l) 3.11", "I5–O(l) 3.22", "I1–O(l) 3.37"], "structure_Å": "I1 0.00 0.00 2.48; Si2 -3.29 -1.17 3.49; H3 -4.78 -1.12 3.66; H4 -2.62 -1.28 4.82; I5 -2.79 -3.34 2.38; Si(s) -0.98 0.13 0.09; Si(s) -4.34 -3.17 -0.15; O(l) -2.54 0.29 0.72; O(l) -1.91 -5.86 0.58; O(l) 2.47 1.35 0.62"}}, "notes": ["SiH2I2* is bound differently on the clean face (no bond to the slab), so the two faces' values are of unlike states.", "The top's structure and vibrations were found without spin. Its single point has spin, which lowers it by 0.13 eV in rev-vdW-DF2.", "In RPBE the reactant lies above the free molecule at this structure, so barriers and rates from that state mean little there."], "doubts": ["Some of these results are doubtful; see the notes after them."], "notes_on_the_results": {"doubts": ["SiH2I2*, with the layer, moves an atom of the slab by about 1.68 Å, so it doesn't simply lie on the face as that was cut.", "On PET-MAD 12 of 112 starts of SiH2I2* broke up, so it may split where it reaches the slab, as most of those starts put it in a ready hole in the layer. Its state is only the lowest that stayed whole.", "I*, with the layer, moves an atom of the slab by about 1.69 Å, so it doesn't simply lie on the face as that was cut.", "SiH2I*, with the layer, moves an atom of the slab by about 1.69 Å, so it doesn't simply lie on the face as that was cut.", "In rev-vdW-DF2 1 of 5 starts of SiH2I* on the clean face didn't stay as they were. The lowest of those became SiH2* + I*, 0.48 eV below the given state, which may be short-lived.", "The top, with the layer, moves an atom of the slab by about 1.67 Å, so it doesn't simply lie on the face as that was cut."]}, "run_times": ["a search for a fragment's layers with the learned potential PET-MAD (113 atoms): 4,256 s on 16 vCPUs (AMD EPYC).", "anneals by molecular dynamics, and relaxations with a learned potential, and not DFT (100 atoms): 118 s on one shared H100.", "relaxations with a learned potential, and not DFT (100 atoms): 2 s on one shared H100.", "rev-vdW-DF2 relaxation of a slab in our DFT code, 3 runs (100 atoms): 101 to 137 s each on 16 vCPUs (AMD EPYC, Intel Xeon).", "rev-vdW-DF2 single point on a slab in our DFT code, with a search for lower electronic states, 4 runs (100 to 105 atoms): 39 to 400 s each on 16 vCPUs (AMD EPYC, Intel Xeon).", "a search for a fragment's poses with the learned potential PET-MAD (89 atoms): 413 s on 16 vCPUs (AMD EPYC).", "a search for a step's saddles with the learned potential PET-MAD, 2 runs (89 to 105 atoms): 1,742 to 3,376 s each on 16 vCPUs (AMD EPYC).", "a search for a fragment's poses among spectators with the learned potential PET-MAD (105 atoms): 1,073 s on 16 vCPUs (Intel Xeon).", "rev-vdW-DF2 search for a saddle and its ends in our DFT code, with the learned potential PET-MAD choosing the steps, 2 runs (105 atoms): 885 to 8,066 s each on 16 vCPUs (AMD EPYC, Intel Xeon).", "r²SCAN+rVV10 single point on a slab in our DFT code, with a search for lower electronic states (100 atoms): 160 s on 16 vCPUs (AMD EPYC).", "optB88-vdW single point on a slab in our DFT code, with a search for lower electronic states (100 atoms): 50 s on 16 vCPUs (AMD EPYC).", "RPBE single point on a slab in our DFT code, with a search for lower electronic states (100 atoms): 95 s on 16 vCPUs (Intel Xeon).", "r²SCAN+rVV10 single point on a slab in our DFT code, with a search for lower electronic states (105 atoms): 485 s on 32 vCPUs (AMD EPYC).", "optB88-vdW single point on a slab in our DFT code, with a search for lower electronic states (105 atoms): 193 s on 32 vCPUs (AMD EPYC).", "RPBE single point on a slab in our DFT code, with a search for lower electronic states (105 atoms): 223 s on 32 vCPUs (Intel Xeon).", "rev-vdW-DF2 force constants of an adsorbate by finite differences in our DFT code (105 atoms): 901 s on 16 vCPUs (Intel Xeon)."]}